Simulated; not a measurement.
{"formula": "Ag2GeF6", "space_group": "P2_1/c", "property": "refractive index and optical absorption", "method": {"name": "r²SCAN by independent particles, moved to HSE06's gap, without excitons, local fields, phonons or spin–orbit coupling", "program": "dft", "known_error": "In our tests on 54 crystals with direct gaps over 1.2 eV, it missed the refractive index measured below the gap by 3% on average, while Abbe numbers were about a quarter too high, and absorption near the edge was often only half the measured."}, "notes": ["The onsets share the error of HSE06's gap. In our tests on 80 compounds of Cu or Ag, HSE06 missed the measured gap by 0.35 eV on average, and was usually too narrow.", "The remaining notes are on the crystal's structure and ground state.", "r²SCAN puts Cu's and Ag's filled d levels too high, so such a compound's gap is typically 1 to 2 eV too narrow, and can close."], "caution": "Some of these results are doubtful; see the notes after them.", "structure": {"cell": {"a": 5.421, "b": 7.122, "c": 7.275, "beta": 121.33}, "sites": [["Ag", "4e", 0.2906, 0.061, 0.6703], ["Ge", "2a", 0, 0, 0], ["F", "4e", 0.2015, 0.716, 0.5627], ["F", "4e", 0.1409, 0.0374, 0.2821], ["F", "4e", 0.308, 0.1254, 1.0257]], "relaxed_in": "r²SCAN", "starting_structure": "a calculated one from the Alexandria database"}, "values": {"refractive_index_at_long_wavelengths": 1.58, "electronic_permittivity": 2.49, "refractive_index_at_589_nm": 1.59, "refractive_index_at_589_nm_by_polarisation": {"at 23° from c": 1.58, "along b": 1.58, "at 55° from a": 1.61}, "birefringence_at_long_wavelengths": 0.028, "birefringence_at_589_nm": 0.03, "abbe_number": 60, "onset_of_direct_absorption_at_1_per_μm_eV": 4.73, "onset_above_band_gap_eV": 0.76, "onset_of_direct_absorption_at_10_per_μm_eV": 6.86, "direct_absorption_at_589_nm_per_μm": 0, "efficiency_of_an_ideal_solar_cell_0.5_μm_thick_by_direct_absorption_percent": 0.0}, "ground_state": {"method": "r²SCAN", "program": "dft", "energy_above_hull_meV_per_atom": 0, "magnetic_order": "none"}, "notes_on_the_results": {"notes": ["Every transition is moved up by 1.55 eV, which makes the least direct gap 3.99 eV, as in HSE06. That is also its band gap, to within 0.02 eV.", "The transition across r²SCAN's least direct gap, at Γ, is forbidden or nearly so: its Kane energy 2|p|²/m is under 0.01 eV. The first transition at that point whose mean Kane energy is 1 eV or more lies 2.79 eV higher.", "Direct absorption that is under 1 per μm, but can still matter in a thick piece, begins at the least direct gap of 3.99 eV.", "Some polarisation reaches 1 per μm at 4.64 eV, and at 4.98 eV all of them do, a spread of 0.34 eV. The first polarisation lies along c and the last nearly perpendicular to the bc plane, 89° apart.", "Up to 11 eV, the mean ε₂, smoothed by 0.1 eV, has a peak of 1.3 at 8.8 eV.", "Spin–orbit coupling, which is left out, narrows the least direct gap by 0.14 eV, and may move the onsets by as much.", "The remaining notes are on the crystal's structure and ground state.", "The crystal's relaxation moved far from the starting structure."]}, "run_times": {"this_property": ["HSE06 single point with band energies (18 atoms, 40 k-points, bands at 6 k-points): 23 s on 16 vCPUs (AMD EPYC).", "r²SCAN single point with independent-particle optics (18 atoms, 72 k-points, 36-point k-mesh for the optics, 147 bands, k·p interpolation between the k-points): 61 s on 4 vCPUs (AMD EPYC).", "r²SCAN single point with independent-particle optics (18 atoms, 72 k-points, 1 k-point for the optics, 26 empty bands): 23 s on 4 vCPUs (AMD EPYC).", "Together these used 12 vCPU-minutes."]}}